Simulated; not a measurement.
{"formula": "Cu2ZnGeS4", "space_group": "Pmn2_1", "property": "self-trapping of a carrier as a small polaron", "of": {"carrier": "hole"}, "method": {"name": "r²SCAN supercell at one k-point, searched from several distortions in PBEsol, with the carrier's self-interaction avoided by taking its energy from an orbital of the distorted, neutral cell and its forces from a run with a twentieth of it", "program": "VASP 6.6.1, with our DFT code for the permittivities", "known_error": "In 34 cases in oxides and halides, of which only three were free holes, it agreed with measurement on whether a carrier traps itself."}, "notes": ["A starting distortion around a single atom was calculated for Cu and S, and for no other element.", "Only a few of the crystal's bonds and sites were distorted, so a trap elsewhere isn't ruled out.", "The remaining notes are on the crystal's structure and ground state.", "A real form can lie above another if it is made at high pressure or temperature. DFT can also misrank two forms, as r²SCAN puts rutile above anatase, and hcp Co above bcc.", "r²SCAN puts Cu's and Ag's filled d levels too high, so such a compound's gap is typically 0.6 to 1.1 eV too narrow, and can close."], "caution": "The crystal's structure or ground state is in some doubt; see the notes after the results.", "structure": {"cell": {"a": 7.414, "b": 6.482, "c": 6.17}, "sites": [["Cu", "4b", 0.2492, 0.17, 0], ["Zn", "2a", 0, 0.3437, 0.4924], ["Ge", "2a", 0, 0.6672, 0.9924], ["S", "2a", 0, 0.341, 0.8723], ["S", "2a", 0, 0.678, 0.3571], ["S", "4b", 0.2441, 0.8379, 0.8686]], "relaxed_in": "r²SCAN", "starting_structure": "a calculated one from the Materials Project"}, "values": {"trapping_energy_eV": 0.0}, "ground_state": {"method": "r²SCAN", "program": "our DFT code", "energy_above_hull_meV_per_atom": 6, "magnetic_order": "none"}, "notes_on_the_results": {"notes": ["The supercell has 64 atoms, and its images lie 11.6 Å apart. In that cell, at one mean-value k-point, away from Γ, VASP relaxed eight starting distortions with PBEsol, in which none bound the hole, and then the likeliest of them with r²SCAN. In r²SCAN, at that k-point, the undistorted cell's highest filled orbital is 63% on Cu and 34% on S, counting only what lies within spheres about the atoms.", "No self-trapped hole was found. From the likeliest starting structure it spread too far to count as localised in both functionals, even when the forces that it exerts on the atoms were artificially increased. So the trapping energy is given as 0. A large polaron, wider than the cell, isn't ruled out.", "The remaining notes are on the crystal's structure and ground state.", "The crystal lies 6 meV per atom above another structure of this formula, one from our own calculations in space group I-4."]}, "run_times": {"this_property": ["Our DFT code, r²SCAN single point (16 atoms, 36 k-points): 16 s on 4 vCPUs (AMD EPYC).", "Our DFT code, r²SCAN DFPT Γ-point phonons, permittivity and Born charges with their ground state (16 atoms, 96 k-points, 294-point k-mesh for the density and further k-points of its own for the field's response): 3.4 min on 16 vCPUs (AMD EPYC)."]}}